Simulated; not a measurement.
{"formula": "KSnO(AsO4)", "space_group": "Pna2_1", "property": "electric field gradients and quadrupole couplings", "method": {"name": "r²SCAN", "program": "dft", "known_error": "In our tests on 74 crystals, 83 quadrupole couplings of various elements lay typically 10% from the measured ones, and within 25% four times in five, though small ones can be far off."}, "notes": ["The gradients are for atoms at rest. Vzz is the tensor's principal value of largest size. A coupling is the size of eQVzz/h, for the isotope's tabulated quadrupole moment Q (Stone, IAEA, INDC(NDS)-0833, 2021). A site's number counts its element's sites in the structure's order.", "Spin–orbit coupling is left out, which can move the gradients at and beside Sn. In our tests it moved some heavy elements' by next to nothing, and Bi's in Bi₂Se₃ by over half.", "The remaining notes are on the crystal's structure and ground state.", "The gap in r²SCAN is typically 20 to 30% too narrow, by our tests."], "caution": "Some of these results are doubtful; see the notes after them.", "values": {"sites": {"K1": {"Vzz_1e21_V_per_m2": -2.53, "asymmetry": 0.17, "isotope": "39K", "quadrupole_coupling_size_MHz": 3.69, "highest_NQR_line_MHz": 1.86}, "K2": {"Vzz_1e21_V_per_m2": -1.84, "asymmetry": 0.8, "isotope": "39K", "quadrupole_coupling_size_MHz": 2.69, "highest_NQR_line_MHz": 1.48}, "Sn1": {"Vzz_1e21_V_per_m2": 10.3, "asymmetry": 0.71}, "Sn2": {"Vzz_1e21_V_per_m2": -17.6, "asymmetry": 0.28}, "As1": {"Vzz_1e21_V_per_m2": 1.39, "asymmetry": 0.77, "Vzz_axis": "at 49° to its shortest bond (to O)", "isotope": "75As", "quadrupole_coupling_size_MHz": 10.4, "highest_NQR_line_MHz": 5.7}, "As2": {"Vzz_1e21_V_per_m2": -1.23, "asymmetry": 0.48, "Vzz_axis": "at 15° to its shortest bond (to O)", "isotope": "75As", "quadrupole_coupling_size_MHz": 9.23, "highest_NQR_line_MHz": 4.79}, "O1": {"Vzz_1e21_V_per_m2": 13.6, "asymmetry": 0.43, "isotope": "17O", "quadrupole_coupling_size_MHz": 8.4, "highest_NQR_line_MHz": 2.44}, "O2": {"Vzz_1e21_V_per_m2": 13.4, "asymmetry": 0.47, "isotope": "17O", "quadrupole_coupling_size_MHz": 8.3, "highest_NQR_line_MHz": 2.39}, "O3": {"Vzz_1e21_V_per_m2": 13.0, "asymmetry": 0.39, "isotope": "17O", "quadrupole_coupling_size_MHz": 8.04, "highest_NQR_line_MHz": 2.34}, "O4": {"Vzz_1e21_V_per_m2": 13.1, "asymmetry": 0.39, "isotope": "17O", "quadrupole_coupling_size_MHz": 8.13, "highest_NQR_line_MHz": 2.37}, "O5": {"Vzz_1e21_V_per_m2": 13.2, "asymmetry": 0.47, "isotope": "17O", "quadrupole_coupling_size_MHz": 8.16, "highest_NQR_line_MHz": 2.36}, "O6": {"Vzz_1e21_V_per_m2": 13.5, "asymmetry": 0.43, "isotope": "17O", "quadrupole_coupling_size_MHz": 8.38, "highest_NQR_line_MHz": 2.43}, "O7": {"Vzz_1e21_V_per_m2": 10.2, "asymmetry": 0.57, "isotope": "17O", "quadrupole_coupling_size_MHz": 6.3, "highest_NQR_line_MHz": 1.79}, "O8": {"Vzz_1e21_V_per_m2": 10.2, "asymmetry": 0.56, "isotope": "17O", "quadrupole_coupling_size_MHz": 6.31, "highest_NQR_line_MHz": 1.79}, "O9": {"Vzz_1e21_V_per_m2": 13.1, "asymmetry": 0.44, "isotope": "17O", "quadrupole_coupling_size_MHz": 8.12, "highest_NQR_line_MHz": 2.35}, "O10": {"Vzz_1e21_V_per_m2": 12.8, "asymmetry": 0.54, "isotope": "17O", "quadrupole_coupling_size_MHz": 7.93, "highest_NQR_line_MHz": 2.26}}}, "structure": {"cell": {"a": 13.475, "b": 6.71, "c": 11.004}, "sites": [["K", "4a", 0.1125, 0.1908, 0], ["K", "4a", 0.1306, 0.7749, 0.2615], ["Sn", "4a", 0.125, 0.5003, 0.5576], ["Sn", "4a", 0.2504, 0.2544, 0.3067], ["As", "4a", 0.0018, 0.6663, 0.8085], ["As", "4a", 0.1777, 0.0028, 0.5552], ["O", "4a", 0.0099, 0.4934, 0.4266], ["O", "4a", 0.0096, 0.5207, 0.683], ["O", "4a", 0.0974, 0.1837, 0.2874], ["O", "4a", 0.101, 0.8087, 0.5283], ["O", "4a", 0.099, 0.8203, 0.8295], ["O", "4a", 0.1023, 0.1969, 0.5824], ["O", "4a", 0.2227, 0.4748, 0.4223], ["O", "4a", 0.2309, 0.5446, 0.6803], ["O", "4a", 0.2413, 0.4691, 0.1702], ["O", "4a", 0.2466, 0.5253, 0.9333]], "relaxed_in": "r²SCAN", "starting_structure": "a calculated one from the Materials Project"}, "ground_state": {"method": "r²SCAN", "program": "dft", "energy_above_hull_meV_per_atom": 0, "magnetic_order": "none"}, "notes_on_the_results": {"notes": ["By Löwdin's projections, As1's p orbital along the axis of Vzz holds 0.65 electrons, and the two across it 0.67 each on average; As2's p orbital along the axis of Vzz holds 0.67 electrons, and the two across it 0.66 each on average. These counts move charge from anions to cations, so they compare only between sites with like neighbours, and to about 0.03 electron. In our tests an imbalance of under 0.2 electron followed the gradient poorly.", "Where the asymmetry is near 1, Vzz's sign and axis say little."]}, "run_times": {"this_property": ["r²SCAN single point with electric field gradients (64 atoms, 54 k-points): 36 s on 16 vCPUs (AMD EPYC).", "r²SCAN single point (64 atoms, 54 k-points): 3.4 min on 16 vCPUs (Intel Xeon).", "Together these used 64 vCPU-minutes."]}}